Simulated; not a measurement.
{"formula": "Ga5P3Te2S", "space_group": "Pmm2", "property": "Pockels effect", "method": {"name": "r²SCAN perturbation theory for χ⁽²⁾, the Raman tensors, the Born charges and the vibrations at Γ, in a clamped cell at 0 K and at low optical frequency", "program": "The DFT code, with our own scripts for combining those by Veithen, Gonze and Ghosez's formula", "known_error": "In our tests on three crystals whose gaps in r²SCAN are under 1.5 eV, CdSe's r was 0.9 times the measured one, GaAs's 1.4 times, and CuCl's had the wrong sign."}, "notes": ["r is in Voigt's notation, with x, y and z along a, b and c. Symmetry gives the entries that aren't listed, and all change sign in the inverted crystal.", "Each largest value is over all polarisations of the light and directions of the field. The field's sense, which isn't given, is the one that makes r positive, and its parts' signs follow that.", "A field E changes the refractive index n by −n³rE/2.", "The values leave out spin–orbit coupling."], "caution": "The crystal's structure or ground state is in some doubt; see the notes after the results.", "values": {"largest_r_pm_per_V": 3.18, "largest_n3r_pm_per_V": 87.6, "largest_n3r_over_the_permittivity_along_the_field_pm_per_V": 7.14, "of_the_largest_r": {"light_polarised": "at θ = 51° from z and φ = 0° from x", "field": "at θ = 58° from z and φ = 0° from x", "electrons_part_pm_per_V": 3.16, "ions_part_pm_per_V": 0.02, "clamped_permittivity_along_the_field": 12.4, "vibrations_that_give_most": [{"frequency_cm-1": 90, "part_pm_per_V": 0.58, "kinetic_energy": "93% on S"}, {"frequency_cm-1": 187, "part_pm_per_V": -0.32, "kinetic_energy": "61% on Ga and 38% on Te"}]}, "of_the_largest_n3r_over_the_permittivity": {"light_polarised": "at θ = 54° from z and φ = 0° from x", "field": "at θ = 47° from z and φ = 0° from x", "refractive_index": 3.021, "r_pm_per_V": 3.13, "electrons_part_pm_per_V": 3.14, "ions_part_pm_per_V": -0.01, "clamped_permittivity_along_the_field": 12.1, "vibrations_that_give_most": [{"frequency_cm-1": 90, "part_pm_per_V": 0.48, "kinetic_energy": "93% on S"}, {"frequency_cm-1": 187, "part_pm_per_V": -0.27, "kinetic_energy": "61% on Ga and 38% on Te"}]}, "r_pm_per_V": {"r51": 2.76, "r23": -2.65, "r42": -2.53, "r13": 2.4, "r33": 0.6}, "electrons_parts_pm_per_V": {"r51": 2.69, "r23": -3.31, "r42": -3.45, "r13": 2.6, "r33": 0.46}, "ions_parts_pm_per_V": {"r51": 0.07, "r23": 0.66, "r42": 0.91, "r13": -0.2, "r33": 0.14}, "refractive_indices_for_light_polarised": {"along a": 3.041, "along b": 3.044, "along c": 2.985}}, "structure": {"cell": {"a": 3.966, "b": 11.694, "c": 5.599}, "sites": [["Ga", "1a", 0, 0, 0], ["Ga", "2g", 0, 0.3396, 0.0405], ["Ga", "2h", 0.5, 0.1565, 0.4978], ["P", "1c", 0.5, 0, 0.7597], ["P", "2g", 0, 0.1634, 0.2579], ["Te", "2h", 0.5, 0.3485, 0.7338], ["S", "1b", 0, 0.5, 0.2634]], "relaxed_in": "r²SCAN", "starting_structure": "a calculated one, made by putting other elements into a structure from the Materials Project or the Crystallography Open Database and relaxing it with the learned potential PET-OMat"}, "ground_state": {"method": "r²SCAN", "program": "dft", "energy_above_hull_meV_per_atom": 46, "magnetic_order": "none"}, "notes_on_the_results": {"notes": ["The electrons' response keeps r²SCAN's own gap, which is about 1.2 eV on its k-mesh, though a mesh can miss the band edges. The cell is clamped, as above its acoustic resonances, so the part that a piezoelectric strain adds is left out.", "The product n³r is largest for about the same light and field as r.", "The remaining notes are on the crystal's structure and ground state.", "Without spin–orbit coupling, a narrow gap in r²SCAN of a compound of Sb, Te, Hg or Tl can be too wide as well as too narrow."]}, "run_times": {"this_property": ["r²SCAN DFPT Raman tensors and χ⁽²⁾ with their ground state (11 atoms, 48 k-points, 700-point k-mesh for the density and further k-points of its own for the field's response): 11 min on 16 vCPUs (AMD EPYC).", "r²SCAN DFPT Γ-point phonons, permittivity and Born charges with their ground state (11 atoms, 100 k-points, 650-point k-mesh for the density and further k-points of its own for the field's response): 1.9 min on 16 vCPUs (AMD EPYC).", "Together these used 3.5 vCPU-hours."]}}